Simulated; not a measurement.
{"formula": "Y4MgAg2Au", "space_group": "R-3m", "property": "orbital make-up of the electronic states", "method": {"name": "r²SCAN, with Löwdin's projections of the states", "program": "our DFT code", "known_error": "In our tests on 61 crystals, our DFT code and VASP agreed within 0.05 eV on a centre and 1 point on a share nine times in ten, but another choice of orbitals often changes a share by 10 to 60% of itself, and typically moves a centre by 0.1 eV, or by 0.3 for an early metal's d and 0.7 for a metal's p."}, "notes": ["Our DFT code projects the states on free atoms' orbitals, made orthogonal by Löwdin's method, and our own script averages over energy, so counts and shares are approximate.", "A shell's centre is the mean energy of the middle 80% of its filled states, over all its element's atoms, and its marks are the means around their 10% and 90% points. Its count includes its share of the bonds, so a formally empty shell has one too.", "Energies are from the Fermi level, and states are counted down to −12 eV, or −17 for Y 4d. A shell may have gaps between its marks, so its centre is a mean and needn't be a level. Weight in a distant band can pull a mark far out, and the centre too.", "Densities of states are of both spins, and are converged to about 5%, except beside narrow peaks and in dips. Those at the Fermi level are averaged over about 0.1 eV, so beside a steep edge they take in its tail.", "The rest of the states lies in shells that aren't named, such as most elements' outer s, or in no orbital, as between the atoms. Most metals' empty p shells aren't projected on, so their neighbours' counts and shares take in part of that weight.", "The d shell of Y is wide enough to take in part of the neighbours' states, so its weight in the filled states and at the Fermi level can be too high.", "These states are calculated without spin–orbit coupling, which would split Au 5d."], "structure": {"cell": {"a": 5.156, "c": 25.473}, "sites": [["Y", "6c", 0, 0, 0.1302], ["Y", "6c", 0, 0, 0.3821], ["Mg", "3a", 0, 0, 0], ["Ag", "6c", 0, 0, 0.2611], ["Au", "3b", 0, 0, 0.5]], "relaxed_in": "r²SCAN", "starting_structure": "a calculated one from the Alexandria database"}, "values": {"filled_shells": {"Y 4d": {"electrons_per_atom": 2.2, "centre_eV": -1.83, "lower_mark_eV": -5.2, "upper_mark_eV": -0.3}, "Ag 4d": {"electrons_per_atom": 9.7, "centre_eV": -5.13, "lower_mark_eV": -5.4, "upper_mark_eV": -4.7}, "Au 5d": {"electrons_per_atom": 9.5, "centre_eV": -5.19, "lower_mark_eV": -5.5, "upper_mark_eV": -4.6}}, "states_at_the_fermi_level_per_eV_per_atom": 0.72, "mean_states_per_eV_per_atom_in_ranges_from_the_fermi_level": {"−1.5 to 0 eV": 0.63, "−0.3 to 0 eV": 0.62, "0 to 0.3 eV": 0.83, "0 to 1.5 eV": 0.82}, "shares_at_the_fermi_level_percent": {"Y 4d": 67, "Ag 4d": 2, "Au 5d": 1, "the rest": 30}, "states_at_the_fermi_level_per_eV_per_atom_of_its_element": {"Y 4d": 0.97, "Ag 4d": 0.062, "Au 5d": 0.071}}, "ground_state": {"method": "r²SCAN", "program": "our DFT code", "energy_above_hull_meV_per_atom": 32, "magnetic_order": "none"}, "notes_on_the_results": {"notes": ["Within 1.5 eV of the Fermi level the density of states, per eV and atom and averaged over about 0.1 eV, is highest (1.19) at +0.65 eV. It stays above half of that from −0.23 to +0.88 eV. Within 1.5 eV of the Fermi level it is lowest (0.26) at +1.00 eV."]}, "run_times": {"this_property": ["Our DFT code, r²SCAN single point with density of states (8 atoms, 8×8×8 k-mesh, 15×15×15 k-mesh for the density of states): 27 s on 16 vCPUs (AMD EPYC)."]}}